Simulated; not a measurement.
{"formula": "La3Zn3Ge2SbO14", "space_group": "P321", "property": "surface energy and band edges", "of": {"face": "(0 2 -2 1)", "terminations": ["Zn, with O at 0.15 Å beneath it as cut", "O, with O at 0.16 Å and 2 O at 0.31 Å beneath it as cut"]}, "method": {"name": "r²SCAN on a slab", "program": "dft"}, "notes": ["The cut breaks 9.4 La–O (2.38 to 2.93 Å), 3.8 Zn–O (1.91 to 2.00 Å) and 1.9 Sb–O (1.99 Å) bonds per nm², for the two new faces together.", "The slab's two sides differ, so its energy and stress are their means, and any pair of numbers is in the order of the terminations.", "The slab is bare and stoichiometric. A learned potential (PET-OMat) chose its cut.", "The values leave out spin–orbit coupling.", "The remaining notes are on the crystal's structure and ground state.", "The gap in r²SCAN is typically 20 to 30% too narrow, by our tests."], "caution": "Some of these results are doubtful; see the notes after them.", "structure": {"cell": {"a": 8.328, "c": 5.238}, "sites": [["La", "3e", 0.4213, 0, 0], ["Zn", "3f", 0.7633, 0, 0.5], ["Ge", "2d", "1/3", "2/3", 0.5502], ["Sb", "1a", 0, 0, 0], ["O", "2d", "1/3", "2/3", 0.2169], ["O", "6g", 0.0837, 0.2238, 0.2192], ["O", "6g", 0.1516, 0.6811, 0.6994]], "relaxed_in": "r²SCAN", "starting_structure": "a measured one from the Crystallography Open Database", "slab": {"atoms": 138, "thickness_A": 17.8, "surface_cell": {"a": 8.33, "b": 13.38, "gamma": 108.1}}}, "values": {"mean_surface_energy_J_per_m2": null, "ionisation_energy_eV": null, "electron_affinity_eV": null}, "ground_state": {"method": "r²SCAN", "program": "dft", "energy_above_hull_meV_per_atom": 3, "magnetic_order": "none"}, "notes_on_the_results": {"notes": ["As cut, the slab has an electric field inside, from a polar cut or from charge that passes between its sides, and it wasn't relaxed. Another termination of this face needn't have one. Such a field tilts a slab's levels, and makes its energy depend on its thickness. So its figures are unreliable, and none is given as a value.", "The remaining notes are on the crystal's structure and ground state.", "The crystal's relaxation began in space group C2 with 23 atoms in the primitive cell, and ended within 0.03 Å of the higher symmetry of space group P321."], "on_the_method": {"known_error": "None applies, since it gives no value."}}, "run_times": {"this_property": ["The learned potential PET-OMat, first guess at the structure, which DFT may not use (23 atoms): 10 s on 4 vCPUs (Intel Xeon).", "The learned potential PET-OMat, screening and relaxations of candidate slabs, 5 runs (at most 128 atoms): from 1.9 min (1 face) to 9.6 min (13 faces) on 16 vCPUs, summing to 21 min.", "r²SCAN relaxation in a fixed cell, 4 runs (cell with vacuum): from 38 s (46 atoms, 8 k-points, 7 steps) to 1.9 min (115 atoms, 4 k-points, 9 steps) on 16 vCPUs (AMD EPYC), summing to 4.3 min.", "r²SCAN single point, 20 runs: from 15 s (46 atoms, 6 k-points, cell with vacuum) to 13 min (138 atoms, 35 k-points, cell with vacuum) on 16 vCPUs, summing to 64 min.", "r²SCAN single point, 5 runs (23 atoms): from 25 s (54 k-points) to 47 s (72 k-points) on 4 vCPUs (AMD EPYC), summing to 3.1 min.", "r²SCAN single point with band energies, 2 runs (cell with vacuum): 96 s (69 atoms, 12 k-points, bands at 29 k-points) and 5.1 min (115 atoms, 9 k-points, bands at 17 k-points) on 16 vCPUs (AMD EPYC).", "r²SCAN single point with band energies, 2 runs (23 atoms, bands at 1 k-point): 18 s (32 k-points) and 20 s (30 k-points) on 4 vCPUs (AMD EPYC).", "HSE06 single point with band energies (23 atoms, 32 k-points, bands at 3 k-points): 63 s on 16 vCPUs (AMD EPYC).", "HSE06 single point, 2 runs (cell with vacuum): 74 s (46 atoms, 6 k-points) and 1.8 min (69 atoms, 4 k-points) on 16 vCPUs (AMD EPYC).", "Together these used 27 vCPU-hours.", "These runs were for 7 cuts of its faces together."]}}